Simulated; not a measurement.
{"formula": "LiNbSiO5", "space_group": "C2/c", "property": "effective masses", "method": {"name": "r²SCAN without spin–orbit coupling or phonons, as the bare bands' conductivity masses, averaged over each edge's carriers at 300 K", "program": "The DFT code and BoltzTraP2 26.3.1", "known_error": "We have no test on bands as narrow as its holes', whose masses depend strongly on the functional, and whose real carriers often hop as small polarons, while in our tests the electrons' masses of 12 semiconductors were 8% off HSE06's."}, "notes": ["A carrier's mass is the harmonic mean over directions.", "The distance to the next band is the least at one k-point, among the states within 0.1 eV of the edge.", "Coordinates of k are in the reciprocal axes of the conventional cell.", "The remaining notes are on the crystal's structure and ground state.", "In a wide-gap oxide of Ti, V, Nb, Ta, Mo or W, the gap in r²SCAN is typically 0 to 15% below the measured edge of absorption, by our tests."], "values": {"electron_mass_mₑ": 1.4, "electron_masses_by_direction_mₑ": {"at 3° from c": 0.65, "at 3° from the normal to the bc plane": 1.7, "along b": 19}, "electron_density_of_states_mass_mₑ": 3.2, "effective_density_of_conduction_states_at_300_K_per_cm3": 1.4e+20, "conduction_bottom_at": "zone-boundary point k = (0.5, 0.5, 0)", "distance_to_the_next_conduction_band_eV": 0.22, "hole_mass_mₑ": 3.2, "hole_masses_by_direction_mₑ": {"at 3° from the normal to the bc plane": 1.9, "at 3° from c": 4.1, "along b": 6.6}, "hole_density_of_states_mass_mₑ": 7.9, "effective_density_of_valence_states_at_300_K_per_cm3": 5.6e+20, "valence_top_at": "zone-boundary point k = (0.5, 0.5, 0)", "distance_to_the_next_valence_band_eV": 0.15}, "structure": {"cell": {"a": 7.436, "b": 7.953, "c": 7.422, "beta": 119.15}, "sites": [["Li", "4e", 0, 0.3163, 0.25], ["Nb", "4a", 0, 0, 0], ["Si", "4e", 0, 0.6419, 0.25], ["O", "4e", 0, 0.0753, 0.25], ["O", "8f", 0.0129, 0.2393, 0.5782], ["O", "8f", 0.1932, 0.4881, 0.8537]], "relaxed_in": "r²SCAN", "starting_structure": "a calculated one from the Alexandria database"}, "ground_state": {"method": "r²SCAN", "program": "dft", "energy_above_hull_meV_per_atom": 11, "magnetic_order": "none"}, "run_times": {"this_property": ["r²SCAN single point with band energies, 5 runs (16 atoms, 45 k-points): from 4 s (bands at 88 k-points) to 15 s (bands at 320 k-points) on 16 vCPUs, summing to 52 s.", "r²SCAN single point with band energies (16 atoms, 45 k-points, bands at 1 k-point): 9 s on 4 vCPUs (Intel Xeon).", "BoltzTraP2, band interpolation and Boltzmann transport (16 atoms, 6 bands, 610 irreducible k-points): 8 s on 4 vCPUs (AMD EPYC).", "Together these used 15 vCPU-minutes."]}}